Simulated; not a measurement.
{"material": "amorphous Si₈₂Al₁₈ oxide", "family": "silicate, aluminate and oxynitride glasses", "design": {"Al": 18, "Mg": 0, "Sr": 0, "La": 0, "Y": 0, "Sc": 0, "Ta": 0, "Ti": 0, "nitrogen": 0}, "nominal_atomic_percent": {"Si": 28.18, "Al": 6.19, "O": 65.64}, "method": "A learned potential (a NEP fitted to r²SCAN) cooled 16 melts of about 400 atoms from 4020 K at 7 K/ps in LAMMPS. Anions were kept from pairing in the melts, and any percentage of N in the name is of the anions. The densities and neighbours are the potential's, at 300 K, over the 16 that stayed amorphous. The mean coordination counts the anions around a cation, which lie within 2.4 Å of Al and 2.1 Å of Si. The neighbours are counted in the same way. The rest are means over small cells, which the potential quenched faster. r²SCAN in the DFT code relaxed the atoms without spin, in a cell whose volume the potential had set, and HSE06 was run on the result. A gap lies between a cell's highest filled and lowest empty levels at Γ, so tail and defect states count. The formation energy is from the elements' crystals and O₂ and N₂ molecules, with no correction. The quench is many orders of magnitude faster than any real melt's, and the glass has no hydrogen or pores, so a deposited film may be denser or lighter. This composition may crystallise or unmix when it is really melted.", "check_against_measurements": {"summary": "This method's density was compared with 56 measurements on bulk silicate, aluminate and oxynitride glasses, of which 23 were new after the potential's last refit. It was 4% low on average and 11% low at worst, in the only glass with Ta, and a change between two glasses was off by 3.7% (root mean square). Only one glass had Ti, and every one with nitrogen also had Mg, Sr, Sc, Y or La. The number density is the same quantity over the known mean mass, so it has the same errors. No deposited film was compared, and nor was any gap, formation energy or coordination number.", "properties": {"density": {"bar": "met", "least_change_taken_as_resolved": "8%"}, "number density": {"bar": "met", "least_change_taken_as_resolved": "8%"}}}, "density_g_per_cm3": {"mean": 2.248, "standard_error": 0.009}, "atoms_per_nm3": {"mean": 67.419, "standard_error": 0.272}, "mean_coordination": {"mean": 4.015, "standard_error": 0.004}, "formation_energy_ev_per_atom": {"mean": -2.929, "standard_error": 0.004}, "r2scan_gap_ev": {"mean": 5.203, "standard_error": 0.129}, "hse06_gap_ev": {"mean": 6.315, "standard_error": 0.129}, "each_glass_density_g_per_cm3": [2.321, 2.259, 2.279, 2.203, 2.188, 2.215, 2.247, 2.22, 2.254, 2.278, 2.228, 2.239, 2.284, 2.22, 2.245, 2.295], "neighbours": {"Al": {"O": {"number": 4.086, "distance_angstrom": 1.794}}, "Si": {"O": {"number": 3.999, "distance_angstrom": 1.626}}}, "small_cells": {"asked": 6, "relaxed": 6, "with_hse06": 6, "whose_relaxation_ended_early": 0, "with_crystalline_order": 0}, "run_times": ["a learned potential's quench at 7 K/ps in LAMMPS, 4 melts to a run, 4 runs (399 to 401 atoms): 4,444 to 4,492 s each on 4 vCPUs (AMD EPYC).", "a learned potential's quench of 6 small cells in LAMMPS (79 atoms): 210 s on 4 vCPUs (AMD EPYC).", "r²SCAN relaxation, 6 runs (79 to 81 atoms): 14 to 85 s each on 16 vCPUs (AMD EPYC, Intel Xeon).", "r²SCAN single point, 6 runs (79 to 81 atoms): 8 to 16 s each on 16 vCPUs (AMD EPYC).", "HSE06 single point, 6 runs (79 to 81 atoms): 15 to 22 s each on 16 vCPUs (AMD EPYC, Intel Xeon)."]}